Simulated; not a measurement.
{"formula": "Bi3GaS6", "space_group": "Cmc2_1", "property": "point defect", "of": {"defect": "Mg on Ga's site"}, "method": {"name": "HSE06 supercell at one k-point, with the atoms held where r²SCAN+rVV10 left them after a search in PBEsol, and corrected for its size", "program": "VASP 6.6.1, with our DFT code for the band gap and the permittivities, and pydefect 0.10.1 for the correction"}, "notes": ["Charges from +1 to −1 were calculated, in a supercell of 60 atoms whose images lie 10.9 Å apart. There, at one mean-value k-point, away from Γ, VASP relaxed ten defect structures with PBEsol, and then, with r²SCAN+rVV10, the best at each charge that the defect held. A relaxation stops, often at its first step in the second functional, once it is predicted to gain under 4 meV more in the first or 8 meV in the second, and that gain is counted. One that runs out of steps may have up to 50 meV left. The size correction (after Kumagai and Oba) uses a static permittivity of 40 to 90 by axis.", "This Mg has no valence electron left to give once the defect's charge is −1, so at +1 the further holes are on the host's atoms. Only the nearest neighbours are listed, so longer bonds may be left out.", "The remaining notes are on the crystal's structure and ground state.", "Without spin–orbit coupling, the gap in r²SCAN+rVV10 of a compound of Pb, Bi or Po can be far wider than the real one, as it is in PbTe and Bi₂Te₃.", "With spin–orbit coupling a gap in r²SCAN+rVV10 is usually too narrow, so it needn't be nearer the real one than the gap without."], "structure": {"cell": {"a": 10.984, "b": 13.597, "c": 6.538}, "sites": [["Bi", "4a", 0, 0.1019, 0], ["Bi", "8b", 0.1861, 0.3959, 0.0706], ["Ga", "4a", 0, 0.3022, 0.6146], ["S", "4a", 0, 0.2798, 0.2744], ["S", "4a", 0, 0.4553, 0.7572], ["S", "8b", 0.1608, 0.028, 0.2877], ["S", "8b", 0.1639, 0.2353, 0.7826]], "relaxed_in": "r²SCAN+rVV10", "starting_structure": "a calculated one from the Alexandria database"}, "values": {"host_band_gap_eV": 2.14, "stable_charges": [1, -1], "transition_levels": [{"charges": "+1/-1", "above_valence_band_eV": 0.99, "below_conduction_band_eV": 1.15}]}, "ground_state": {"method": "r²SCAN+rVV10", "program": "our DFT code", "energy_above_hull_meV_per_atom": 34, "magnetic_order": "none"}, "notes_on_the_results": {"notes": ["VASP then ran HSE06 on two of the defect's structures and on the perfect cell, with the atoms held. Those are the states that were stable in r²SCAN or might become so, and the hybrid hasn't tested any other charge. The valence-band top is the perfect cell's highest level, moved by r²SCAN's step from its k-point to the true top, and the gap of 2.1 eV is HSE06's by our DFT code. These values leave out spin–orbit coupling, which narrows the ground state's gap by 0.51 eV.", "As the Fermi level rises through the gap, the defect's charge goes from +1 to −1. (+1/−1) lies 0.99 eV above the valence-band top and 1.15 eV below the conduction-band bottom. It takes more than one electron at once (negative U), and there the charge 0 lies 0.98 eV higher by a hydrogen-like estimate.", "Counting from the valence-band top, the study from r²SCAN+rVV10's energies, in the same gap, has (+1/−1) at 0.87 eV.", "At a charge of −1, it has 4 S at 2.37 to 2.42 Å, where Ga had 4 S at 2.24 to 2.30 Å. At a charge of +1, it has 4 S at 2.41 to 2.44 Å, where Ga had 4 S at 2.24 to 2.30 Å, and two S have formed a bond of 2.11 Å."], "on_the_method": {"known_error": "Only two deep acceptors' levels were checked, which were 0.06 and 0.13 eV deeper than measured."}}, "run_times": {"this_property": ["Our DFT code, r²SCAN single point, 2 runs (20 atoms): 16 s (24 k-points) and 53 s (90 k-points) on 4 vCPUs (AMD EPYC).", "Our DFT code, r²SCAN single point with band energies, 2 runs (20 atoms, 24 k-points): 20 s (bands at 36 k-points) and 21 s (bands at 50 k-points) on 16 vCPUs (AMD EPYC).", "Our DFT code, r²SCAN single point with band energies (20 atoms, 24 k-points, bands at 7 k-points): 23 s on 4 vCPUs (AMD EPYC).", "Our DFT code, HSE06 single point with band energies (20 atoms, 36 k-points, bands at 6 k-points): 2.6 min on 32 vCPUs (Intel Xeon).", "Our DFT code, r²SCAN single point with band energies (20 atoms, 54 k-points, bands at 4 k-points): 37 s on 4 vCPUs (Intel Xeon).", "Our DFT code, r²SCAN DFPT Γ-point phonons, permittivity and Born charges with their ground state (20 atoms, 36 k-points, further k-points of its own for the field's response): 2.5 min on 16 vCPUs (Intel Xeon).", "Our DFT code, r²SCAN DFPT Γ-point phonons with their ground state (20 atoms, 120 k-points): 8.0 min on 16 vCPUs (Intel Xeon).", "pydefect, finite-size charge corrections, 14 runs: 2 to 3 s each on 4 vCPUs, summing to 31 s.", "Its runs, timed or not, include those on the perfect crystal, and the semilocal search for the defect's structures."]}}